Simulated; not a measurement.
{"formula": "Sc2AuAs", "space_group": "Cmcm", "property": "orbital make-up of the electronic states", "method": {"name": "r²SCAN, with Löwdin's projections of the states", "program": "our DFT code", "known_error": "In our tests on 61 crystals, our DFT code and VASP agreed within 0.05 eV on a centre and 1 point on a share nine times in ten, but another choice of orbitals often changes a share by 10 to 60% of itself, and typically moves a centre by 0.1 eV, or by 0.3 for an early metal's d and 0.7 for a metal's p."}, "notes": ["Our DFT code projects the states on free atoms' orbitals, made orthogonal by Löwdin's method, and our own script averages over energy, so counts and shares are approximate.", "A shell's centre is the mean energy of the middle 80% of its filled states, over all its element's atoms, and its marks are the means around their 10% and 90% points. Its count includes its share of the bonds, so a formally empty shell has one too.", "Energies are from the Fermi level, and states are counted down to −12 eV, or −17 for Sc 3d, As 4s and As 4p. A shell may have gaps between its marks, so its centre is a mean and needn't be a level. Weight in a distant band can pull a mark far out, and the centre too.", "Densities of states are of both spins, and are converged to about 5%, except beside narrow peaks and in dips. Those at the Fermi level are averaged over about 0.1 eV, so beside a steep edge they take in its tail.", "The rest of the states lies in shells that aren't named, such as most elements' outer s, or in no orbital, as between the atoms. Most metals' empty p shells aren't projected on, so their neighbours' counts and shares take in part of that weight.", "The d shell of Sc is wide enough to take in part of the neighbours' states, so its weight in the filled states and at the Fermi level can be too high.", "These states are calculated without spin–orbit coupling, which would split Au 5d."], "structure": {"cell": {"a": 3.773, "b": 22.096, "c": 3.957}, "sites": [["Sc", "4c", 0, 0.071, 0.25], ["Sc", "4c", 0, 0.3135, 0.25], ["Au", "4c", 0, 0.4531, 0.25], ["As", "4c", 0, 0.1902, 0.25]], "relaxed_in": "r²SCAN", "starting_structure": "a calculated one from the Alexandria database"}, "values": {"filled_shells": {"Sc 3d": {"electrons_per_atom": 1.8, "centre_eV": -2.3, "lower_mark_eV": null, "upper_mark_eV": -0.2}, "Au 5d": {"electrons_per_atom": 9.6, "centre_eV": -5.13, "lower_mark_eV": -6.0, "upper_mark_eV": -4.1}, "As 4s": {"electrons_per_atom": 1.6, "centre_eV": -10.93, "lower_mark_eV": -11.5, "upper_mark_eV": -9.7}, "As 4p": {"electrons_per_atom": 4.1, "centre_eV": -2.84, "lower_mark_eV": -4.4, "upper_mark_eV": -1.5}}, "states_at_the_fermi_level_per_eV_per_atom": 0.43, "mean_states_per_eV_per_atom_in_ranges_from_the_fermi_level": {"−1.5 to 0 eV": 0.39, "−0.3 to 0 eV": 0.61, "0 to 0.3 eV": 0.41, "0 to 1.5 eV": 0.59}, "shares_at_the_fermi_level_percent": {"Sc 3d": 63, "As 4p": 4, "Au 5d": 3, "the rest": 30}, "states_at_the_fermi_level_per_eV_per_atom_of_its_element": {"Sc 3d": 0.53, "Au 5d": 0.05, "As 4s": 0.003, "As 4p": 0.067}}, "ground_state": {"method": "r²SCAN", "program": "our DFT code", "energy_above_hull_meV_per_atom": 63, "magnetic_order": "none"}, "notes_on_the_results": {"notes": ["Part of Sc 3d lies far down, among the s bands, which pull its lower mark down to −6.4 eV, so that isn't given as a value.", "Within 1.5 eV of the Fermi level the density of states, per eV and atom and averaged over about 0.1 eV, is highest (0.87) at −0.30 eV. It stays above half of that from −0.53 to −0.08 eV. Within 1.5 eV of the Fermi level it is lowest (0.20) at −1.05 eV."]}, "run_times": {"this_property": ["Our DFT code, r²SCAN single point with density of states (8 atoms, 900 k-points, 5,508-point k-mesh for the density of states): 51 s on 16 vCPUs (AMD EPYC)."]}}